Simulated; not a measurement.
{"formula": "Sr2Pt4CuAs3", "space_group": "P-4m2", "property": "orbital make-up of the electronic states", "method": {"name": "r²SCAN, with Löwdin's projections of the states", "program": "our DFT code", "known_error": "In our tests on 61 crystals, our DFT code and VASP agreed within 0.05 eV on a centre and 1 point on a share nine times in ten, but another choice of orbitals often changes a share by 10 to 60% of itself, and typically moves a centre by 0.1 eV, or by 0.3 for an early metal's d and 0.7 for a metal's p."}, "notes": ["Our DFT code projects the states on free atoms' orbitals, made orthogonal by Löwdin's method, and our own script averages over energy, so counts and shares are approximate.", "A shell's centre is the mean energy of the middle 80% of its filled states, over all its element's atoms, and its marks are the means around their 10% and 90% points. Its count includes its share of the bonds, so a formally empty shell has one too.", "Energies are from the Fermi level, and states are counted down to −12 eV, or −17 for As 4s and As 4p. A shell may have gaps between its marks, so its centre is a mean and needn't be a level. Weight in a distant band can pull a mark far out, and the centre too.", "Densities of states are of both spins, and are converged to about 5%, except beside narrow peaks and in dips. Those at the Fermi level are averaged over about 0.1 eV, so beside a steep edge they take in its tail.", "The rest of the states lies in shells that aren't named, such as most elements' outer s, or in no orbital, as between the atoms. Most metals' empty p shells aren't projected on, so their neighbours' counts and shares take in part of that weight.", "The empty d shell of Sr is projected on for the shares, and not for the counts.", "The d shell of Sr is wide enough to take in part of the neighbours' states, so its weight at the Fermi level can be too high.", "These states are calculated without spin–orbit coupling, which would split Pt 5d."], "values": {"filled_shells": {"Pt 5d": {"electrons_per_atom": 9.0, "centre_eV": -3.57, "lower_mark_eV": -5.5, "upper_mark_eV": -1.4}, "Cu 3d": {"electrons_per_atom": 9.8, "centre_eV": -2.56, "lower_mark_eV": -4.2, "upper_mark_eV": -1.4}, "As 4s": {"electrons_per_atom": 1.7, "centre_eV": -11.97, "lower_mark_eV": -12.8, "upper_mark_eV": -5.3}, "As 4p": {"electrons_per_atom": 3.8, "centre_eV": -4.41, "lower_mark_eV": -6.6, "upper_mark_eV": -0.8}}, "states_at_the_fermi_level_per_eV_per_atom": 0.42, "mean_states_per_eV_per_atom_in_ranges_from_the_fermi_level": {"−1.5 to 0 eV": 0.56, "−0.3 to 0 eV": 0.4, "0 to 0.3 eV": 0.46, "0 to 1.5 eV": 0.34}, "shares_at_the_fermi_level_percent": {"Pt 5d": 38, "As 4p": 29, "Sr 4d": 14, "As 4s": 3, "Cu 3d": 3, "the rest": 12}, "states_at_the_fermi_level_per_eV_per_atom_of_its_element": {"Sr 4d": 0.3, "Pt 5d": 0.4, "Cu 3d": 0.13, "As 4s": 0.047, "As 4p": 0.41}}, "structure": {"cell": {"a": 4.428, "c": 9.912}, "sites": [["Sr", "2g", 0, 0.5, 0.2555], ["Pt", "1a", 0, 0, 0], ["Pt", "1b", 0.5, 0.5, 0], ["Pt", "2g", 0, 0.5, 0.6196], ["Cu", "1c", 0.5, 0.5, 0.5], ["As", "1d", 0, 0, 0.5], ["As", "2g", 0, 0.5, 0.8693]], "relaxed_in": "r²SCAN", "starting_structure": "a calculated one from the Alexandria database"}, "ground_state": {"method": "r²SCAN", "program": "our DFT code", "energy_above_hull_meV_per_atom": 68, "magnetic_order": "none"}, "notes_on_the_results": {"notes": ["Within 1.5 eV of the Fermi level the density of states, per eV and atom and averaged over about 0.1 eV, is highest (0.74) at −0.75 eV. Within 1.5 eV of the Fermi level it is lowest (0.25) at +0.80 eV."]}, "run_times": {"this_property": ["Our DFT code, r²SCAN single point with density of states, 2 runs (10 atoms, 256 k-points, 1,575-point k-mesh for the density of states): 22 to 30 s each on 16 vCPUs (AMD EPYC).", "Of these, the runs added for the analysis of the shells (methods run: r²SCAN) used 5.9 vCPU-minutes.", "Of these, the runs added for the analysis of the Fermi level (methods run: r²SCAN) used 8.0 vCPU-minutes.", "A calculation may also rest on runs that weren't added for it."]}}